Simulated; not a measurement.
{"formula": "La2Sn2O7", "space_group": "Fd-3m", "property": "core-level binding energy in X-ray photoemission", "of": {"line": "Sn 3d5/2"}, "method": {"name": "HSE06 without the valence electrons' spin–orbit coupling, with a core electron taken out of one atom in a supercell of 88 atoms, and the valence electrons relaxed (ΔSCF)", "program": "dft", "known_error": "In our tests without moments, this calculation in HSE06 put 15 measured lines of elements past Ti too low by 0.4 to 2.8 eV, so only differences between one element's crystals should be set against measurements."}, "notes": ["The hole leaves the supercell charged. The DFT code adds 0.45 eV for its periodic images, with the electrons' permittivity of 4.2 that it gives in r²SCAN.", "Counted from the valence band's top, an energy tells as much of that top as of the atom's charge, and a spectrum that is counted from the Fermi level would lie higher.", "The energies are the calculation's own, with no measured line to set their scale. In the supercell, the DFT code's search for a lower state of the electrons was off. Satellites, vibrations and surfaces are left out.", "The remaining notes are on the crystal's structure and ground state.", "The gap in r²SCAN is typically 20 to 30% too narrow, by our tests."], "values": {"binding_energy_from_the_valence_band_top_eV": 480.68, "counted_from": "the valence band's top"}, "structure": {"origin_choice": 2, "cell": {"a": 10.728}, "sites": [["La", "16c", 0, 0, 0], ["Sn", "16d", 0.5, 0.5, 0.5], ["O", "8a", 0.125, 0.125, 0.125], ["O", "48f", 0.4201, 0.125, 0.125]], "relaxed_in": "r²SCAN", "starting_structure": "a calculated one from the Materials Project"}, "ground_state": {"method": "r²SCAN", "program": "dft", "energy_above_hull_meV_per_atom": 0, "magnetic_order": "none"}, "notes_on_the_results": {"notes": ["The same calculation in plain r²SCAN gives 483.79 eV. Part of that difference is the core's own, and alike in all of the element's crystals."]}, "run_times": {"this_property": ["HSE06 single point (22 atoms, 16 k-points): 12 s on 16 vCPUs (AMD EPYC).", "r²SCAN DFPT permittivity and Born charges with their ground state (22 atoms, 3×3×3 k-mesh, 3×3×3 k-mesh for the density and further k-points of its own for the field's response): 14 s on 16 vCPUs (AMD EPYC).", "pydefect, image-charge correction: 2 s on 4 vCPUs (AMD EPYC).", "HSE06 ΔSCF core-level binding energy from a ground state and a spin-polarised core-hole run (88 atoms, 4 k-points): 15 min on 32 vCPUs (AMD EPYC).", "r²SCAN single point (22 atoms, 16 k-points): 5 s on 4 vCPUs (AMD EPYC).", "r²SCAN ΔSCF core-level binding energy from a ground state and a spin-polarised core-hole run (88 atoms, 4 k-points): 49 s on 16 vCPUs (AMD EPYC).", "Together these used 8.2 vCPU-hours."]}}